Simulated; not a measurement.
{"formula": "Y6CoZn5", "space_group": "Immm", "property": "Bader charges", "method": {"name": "r²SCAN, with Bader's analysis of the density", "program": "our DFT code", "known_error": "In our tests on over 100 crystals, our DFT code's and VASP's mean charges of an element differed by 0.01 e in the median, and by about 0.3 e at most, in perchlorates, where our DFT code's match a calculation with all the electrons."}, "notes": ["A Bader charge is not an oxidation state: in a salt it's usually smaller, and in an alloy it also counts how the atoms share the space.", "Our own script averages the atoms' charges, and gives any maximum of the density on a bond between two like atoms of a non-metal or metalloid to those atoms.", "Electrons between the atoms, as in an electride, count as an atom's unless the density has a maximum there.", "The remaining notes are on the crystal's structure and ground state.", "r²SCAN puts the magnetic metals Cr, Fe and Co too low in energy beside many of their compounds, so one that has been made can seem unstable, most of all where that element is among its competing phases.", "r²SCAN can give a metal moments that are too large, or that the real one lacks, and can choose the wrong order."], "structure": {"cell": {"a": 4.998, "b": 7.089, "c": 14.979}, "sites": [["Y", "4g", 0, 0.2415, 0], ["Y", "8l", 0, 0.2546, 0.337], ["Co", "2b", 0, 0.5, 0.5], ["Zn", "2c", 0.5, 0.5, 0], ["Zn", "4i", 0, 0, 0.1691], ["Zn", "4j", 0.5, 0, 0.3331]], "relaxed_in": "r²SCAN", "starting_structure": "a calculated one from the Alexandria database"}, "values": {"mean_charges_e": {"Y": 1.46, "Co": -1.66, "Zn": -1.42}, "mean_basin_volumes_Å3": {"Y": 17.3, "Co": 26.7, "Zn": 26.9}}, "ground_state": {"method": "r²SCAN", "program": "our DFT code", "energy_above_hull_meV_per_atom": 1, "magnetic_order": "ferrimagnetic"}, "run_times": {"this_property": ["Our DFT code, r²SCAN single point with Bader charges (12 atoms, 480 k-points, spin-polarised): 32 s on 16 vCPUs (AMD EPYC)."]}}